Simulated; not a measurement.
{"formula": "RuCu2Zn8", "space_group": "C2/m", "property": "magnetic moments under pressure", "method": {"name": "r²SCAN, from cells of slightly less and more volume with the shape and atoms relaxed, at 0 K", "program": "dft", "known_error": "In our tests of r²SCAN on three strongly magnetic metals, the net moment's fall with pressure was within 12% of the measured one in two of them, but three times too small in YFe₂, and in 29 crystals whose d ln m/d ln V was 1 or more, another meta-GGA found no magnetic order in half, and typically differed by a factor of two in the rest."}, "caution": "The crystal's structure or ground state is in some doubt; see the notes after the results.", "structure": {"cell": {"a": 13.799, "b": 3.638, "c": 6.088, "beta": 107.54}, "sites": [["Ru", "2a", 0, 0, 0], ["Cu", "4i", 0.2697, 0, 0.3592], ["Zn", "4i", 0.0972, 0, 0.4572], ["Zn", "4i", 0.1813, 0, 0.9079], ["Zn", "4i", 0.3612, 0, 0.8149], ["Zn", "4i", 0.4547, 0, 0.2716]], "relaxed_in": "r²SCAN", "starting_structure": "a calculated one from the Alexandria database"}, "values": {"log_moment_slope_with_log_volume": 1.64, "hydrostatic_bulk_modulus_GPa": 126}, "ground_state": {"method": "r²SCAN", "program": "dft", "energy_above_hull_meV_per_atom": 55, "magnetic_order": "ferromagnetic", "kind_of_order_is_decided_in_this_method": false}, "notes_on_the_results": {"notes": ["With 2% less and more volume (steps of 0.02 in ln V), and the shape and atoms relaxed, in the same magnetic order, the pressure changes by +2.65 and −2.40 GPa, which is a bulk modulus of 126 GPa. Each 1% of volume changes a by 0.39%, b by 0.25% and c by 0.39%, and the angles too.", "The integral of the spin density's size, which is 0.06 μB per atom, changes by −3.20% when squeezed and by +3.36% when stretched, so d ln m/d ln V is 1.64. The net moment changes by −0.011 and +0.012 μB per formula unit.", "The remaining notes are on the crystal's structure and ground state.", "Started from a learned potential's guess instead, DFT relaxes the crystal into another form, with space group Immm and 13.60 Å³ per atom, which is 5 meV per atom lower.", "The magnetic order is undecided, since the lowest states are too close to rank with confidence. DFT often gives a metal weak moments that the real one lacks, so this one's may not be real.", "The ground state leaves out spin–orbit coupling, which is strong on Ru, and can change or remove the moments, and with them the order and any gap."]}, "run_times": {"this_property": ["r²SCAN relaxation in a fixed cell, 9 runs (11 atoms, 648 k-points, spin-polarised): from 23 s (2 steps) to 73 s (3 steps) on 16 vCPUs, summing to 8.4 min."]}}